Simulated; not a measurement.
{"formula": "CsRbEu2Sb2", "space_group": "P4mm", "property": "Bader charges", "method": {"name": "r²SCAN+rVV10, with Bader's analysis of the density", "program": "our DFT code", "known_error": "In our tests on over 100 crystals, our DFT code's and VASP's mean charges of an element differed by 0.01 e in the median, and by about 0.3 e at most, in perchlorates, where our DFT code's match a calculation with all the electrons."}, "notes": ["A Bader charge is not an oxidation state: in a salt it's usually smaller, and in an alloy it also counts how the atoms share the space.", "Our own script averages the atoms' charges, and gives any maximum of the density on a bond between two like atoms of a non-metal or metalloid to those atoms.", "The values leave out spin–orbit coupling.", "The remaining notes are on the crystal's structure and ground state.", "r²SCAN can make the volume of a compound of divalent Eu 5% too small.", "r²SCAN puts europium's filled 4f states too high, so the real gap may be much wider than r²SCAN's.", "With spin–orbit coupling a gap in r²SCAN+rVV10 is usually too narrow, so it needn't be nearer the real one than the gap without.", "r²SCAN+rVV10 can choose the wrong magnetic order, or give one to a crystal that really has none."], "caution": "The crystal's structure or ground state is in some doubt; see the notes after the results.", "structure": {"cell": {"a": 5.513, "c": 8.698}, "sites": [["Cs", "1a", 0, 0, 0], ["Rb", "1b", 0.5, 0.5, 0.2641], ["Eu", "2c", 0.5, 0, 0.6326], ["Sb", "1a", 0, 0, 0.434], ["Sb", "1b", 0.5, 0.5, 0.833]], "relaxed_in": "r²SCAN+rVV10", "starting_structure": "a calculated one from the Open Quantum Materials Database"}, "values": {"mean_charges_e": {"Cs": 0.67, "Rb": 0.74, "Eu": 1.21, "Sb": -1.92}, "mean_basin_volumes_Å3": {"Cs": 45.1, "Rb": 35.5, "Eu": 25.9, "Sb": 64.8}}, "ground_state": {"method": "r²SCAN+rVV10", "program": "our DFT code", "energy_above_hull_meV_per_atom": 19, "magnetic_order": "ferromagnetic", "kind_of_order_is_decided_in_this_method": false}, "notes_on_the_results": {"notes": ["The remaining notes are on the crystal's structure and ground state.", "The magnetic order is undecided, since the lowest states are too close to rank with confidence.", "The gap depends on the order: in r²SCAN+rVV10 and on the same k-points, another state, with opposed spins and no net moment, has a gap that is 0.09 eV wider."]}, "run_times": {"this_property": ["Our DFT code, r²SCAN+rVV10 single point with Bader charges (6 atoms, 200 k-points, spin-polarised): 2.3 min on 4 vCPUs (Intel Xeon)."]}}